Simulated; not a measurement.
{"formula": "CsNaSr2Cl6", "space_group": "R3", "property": "relaxed structure and formation energy", "method": {"name": "r²SCAN+rVV10", "program": "dft"}, "notes": ["A learned potential took the relaxation's first steps, and DFT finished it. No distortion of lower symmetry was looked for, except any that an order of spins or orbitals brings, so the crystal may be unstable against one.", "The hull is built from a list of measured and predicted phases of these elements, in the same method. Most of those were relaxed by a learned potential and then loosely by DFT, which in a few left the potential's cell as it was.", "A label such as Sr1 counts that element's sites, in the structure's order.", "The formation energy is relative to bcc Cs, bcc Na, fcc Sr (ferromagnetic in r²SCAN+rVV10, unlike the real metal; the moments lower that metal by about 8 meV per Sr atom) and Cl₂ molecules.", "Our list of phases has no other structure of this formula, so none was compared.", "The gap of a halide in r²SCAN+rVV10 is typically 25 to 35% too narrow, by our tests."], "structure": {"cell": {"a": 7.534, "c": 19.682}, "sites": [["Cs", "3a", 0, 0, 0], ["Na", "3a", 0, 0, 0.4593], ["Sr", "3a", 0, 0, 0.2577], ["Sr", "3a", 0, 0, 0.7717], ["Cl", "9b", 0.0083, 0.3536, 0.52], ["Cl", "9b", 0.0202, 0.5719, 0.0247]], "relaxed_in": "r²SCAN+rVV10", "before_relaxation": {"source": "a calculated one from the Alexandria database", "space_group": "R3", "cell": {"a": 7.637, "c": 20.199}, "sites": [["Cs", "3a", 0, 0, 0], ["Na", "3a", 0, 0, 0.4639], ["Sr", "3a", 0, 0, 0.2614], ["Sr", "3a", 0, 0, 0.7753], ["Cl", "9b", 0.0076, 0.3598, 0.523], ["Cl", "9b", 0.021, 0.5728, 0.0286]]}}, "values": {"formation_energy_eV_per_atom": -2.595, "energy_above_hull_meV_per_atom": 79, "cohesive_energy_eV_per_atom": 3.96, "band_gap_eV": 5.69, "gap_is_direct": false, "least_direct_gap_eV": 5.71, "density_g_per_cm3": 2.8, "volume_Å3_per_atom": 32.25, "magnetic_order": "none", "dimensions_of_bonding": 3, "is_polar": true, "nearest_neighbours_Å": {"Sr–Cl": 2.84, "Na–Cl": 2.89, "Cs–Cl": 3.34}, "neighbours": {"Cs": "6 Cl (3 at 3.34 and 3 at 3.76 Å) [3 more Cl at 4.26 Å]", "Na": "6 Cl at 2.89 Å [NaCl₆ octahedron, angles 78 to 104°]", "Sr1": "6 Cl (3 at 2.87 and 3 at 2.88 Å) [SrCl₆ octahedron, angles 78 to 99°]", "Sr2": "6 Cl (3 at 2.84 and 3 at 2.89 Å) [SrCl₆ octahedron, angles 79 to 99°]", "Cl1": "2 Sr at 2.87 and 2.89 Å, 1 Na at 2.89 Å and 1 Cs at 3.76 Å", "Cl2": "2 Sr at 2.84 and 2.88 Å, 1 Na at 2.89 Å and 1 Cs at 3.34 Å"}, "shortest_distances_of_other_pairs_Å": {"Na–Sr": 3.97}, "lowest_mixture_of_other_formulas": [{"formula": "CsSr2Cl5", "space_group": "P2_1/c", "share_of_atoms": 0.8, "formation_energy_eV_per_atom": -2.806, "structure_is_by_analogy": true}, {"formula": "NaCl", "space_group": "Fm-3m", "share_of_atoms": 0.2, "formation_energy_eV_per_atom": -2.147, "structure_is_from": "the Materials Project"}], "energy_above_that_mixture_meV_per_atom": 79}, "notes_on_the_results": {"notes": ["Through its 6 Cl, Na shares a face with 1 Sr, edges with 3 Sr, and corners with 3 Sr. Through its 6 Cl, Sr1 shares a face with 1 Na, and corners with 3 Na and 6 Sr (Sr–Cl–Sr 133 to 159°). Through its 6 Cl, Sr2 shares edges with 3 Na, and corners with 6 Sr (Sr–Cl–Sr 133 to 159°). That count leaves out Cs.", "No moments survive from a start with parallel spins.", "The band gap is indirect, from a point near k = (0, 0, 0.5) to Γ. At their nearest, the two edges' k-points lie 0.16 Å⁻¹ apart. The least direct gap lies at Γ. Here k is in the reciprocal axes of the conventional cell."], "on_the_method": {"known_error": "On compounds with a large volume per atom in our tests, it missed measured formation enthalpies by 0.06 eV per atom and volumes by 1.7% on average. Its competing phases and elements may have used any of our builds. Put on one zero, their energies agreed within 0.13 meV per atom in nine of ten, but about one magnetic run in fifty ended in another state."}}, "run_times": {"relaxation_and_ground_state": ["The learned potential PET-MAD, first guess at the structure, which DFT may not use (10 atoms): 11 s on 4 vCPUs (AMD EPYC).", "r²SCAN+rVV10 single point, 2 runs (10 atoms): 23 s (5×5×5 k-mesh) and 24 s (3×3×3 k-mesh, spin-polarised) on 4 vCPUs (Intel Xeon).", "r²SCAN+rVV10 relaxation (10 atoms, 3×3×3 k-mesh, 5 steps): 22 s on 4 vCPUs (Intel Xeon).", "r²SCAN+rVV10 single point with band energies (10 atoms, 3×3×3 k-mesh, bands at 51 k-points): 14 s on 16 vCPUs (Intel Xeon).", "r²SCAN+rVV10 single point with band energies (10 atoms, 3×3×3 k-mesh, bands at 32 k-points): 33 s on 4 vCPUs (Intel Xeon).", "Together these used 11 vCPU-minutes."]}}